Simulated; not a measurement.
{"formula": "Ag3AuF8", "space_group": "C222", "property": "altermagnetism and spin splitting", "method": {"name": "r²SCAN", "program": "dft", "known_error": "Its classing of a given order agreed with a second analysis for all 137 antiferromagnets in our tests, so it is as sure as the calculated order and structure."}, "notes": ["These values belong to the calculated collinear order, which may well not be the real one, and another order would have others.", "The values leave out spin–orbit coupling.", "The remaining notes are on the crystal's structure and ground state.", "Without a U, r²SCAN can turn an insulating oxide or halide with moments into a metal.", "r²SCAN can give a metal moments that are too large, or that the real one lacks, and can choose the wrong order."], "structure": {"cell": {"a": 5.413, "b": 11.318, "c": 6.567}, "sites": [["Ag", "2a", 0, 0, 0], ["Ag", "4k", 0.25, 0.25, 0.7465], ["Au", "2d", 0, 0, 0.5], ["F", "4g", 0, 0.195, 0], ["F", "4h", 0, 0.2399, 0.5], ["F", "8l", 0.2511, 0.4958, 0.7112]], "relaxed_in": "r²SCAN", "starting_structure": "a calculated one from the Alexandria database"}, "values": {"is_altermagnet": false, "largest_spin_moment_within_a_sphere_μB": 0.33}, "ground_state": {"method": "r²SCAN", "program": "dft", "energy_above_hull_meV_per_atom": 116, "magnetic_order": "antiferromagnetic"}, "notes_on_the_results": {"notes": ["In the calculated order, spins are parallel out to 6.27 Å, and opposed in all of the Ag1–Ag1 pairs at 6.57 Å and in all at 8.51 Å. An element's sites are numbered as they come in the structure. The real crystal's pattern can be another.", "It isn't an altermagnet, since a translation takes one spin's atoms to the other's, which makes the two spins' bands the same at every k-point. None of the orders that were searched is one."]}}